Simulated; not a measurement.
{"formula": "Zn2Ti3O8", "space_group": "P4_332", "property": "point defect", "of": {"defect": "interstitial H"}, "method": {"name": "r²SCAN supercell at one k-point, searched from several starting structures in PBEsol, corrected for its size, and set against HSE06's band edges", "program": "VASP 6.6.1, with our DFT code for the band edges and the permittivity, and pydefect 0.10.1 for the correction", "known_error": "This sort of defect wasn't checked systematically, but donors' levels deeper than 0.1 eV were 0.4 eV from measured ones on average, and anion vacancies' 0.6 eV; formation energies were 0.5 eV off for Schottky and Frenkel pairs, nearly all in halides, and a like calculation of neutral oxygen vacancies was 0.8 eV off."}, "notes": ["Charges from +1 to −1 were calculated, in a supercell of 104 atoms whose images lie 11.8 Å apart. There, at one mean-value k-point, away from Γ, VASP relaxed twelve defect structures with PBEsol, and then, with r²SCAN, the best at each charge that the defect held. A relaxation stops, often at its first step in the second functional, once it is predicted to gain under 4 meV more in the first or 8 meV in the second, and that gain is counted. One that runs out of steps may have up to 50 meV left. The size correction (after Kumagai and Oba) uses a static permittivity of 23.", "Only its likeliest places were calculated, so a lower one may have been missed. Only the nearest neighbours are listed, so longer bonds may be left out. In such a compound of Ti, HSE06's gap may be too wide as well as too narrow, and the levels' depths err with it. The edges' error also passes into the formation energies of charged states, and of those with a shallow or localised carrier.", "The remaining notes are on the crystal's structure and ground state.", "In a wide-gap oxide of Ti, V, Nb, Ta, Mo or W, the gap in r²SCAN is typically 0 to 15% below the measured edge of absorption, by our tests."], "caution": "The crystal's structure or ground state is in some doubt; see the notes after the results.", "structure": {"cell": {"a": 8.375}, "sites": [["Zn", "8c", 0.2565, 0.2565, 0.2565], ["Ti", "12d", 0.125, 0.3628, 0.8872], ["O", "8c", 0.3916, 0.3916, 0.3916], ["O", "24e", 0.1071, 0.1397, 0.3911]], "relaxed_in": "r²SCAN", "starting_structure": "a calculated one from the Open Quantum Materials Database"}, "values": {"host_band_gap_eV": 4.42, "stable_charges": [1, 0], "further_charges_may_be_stable": true, "transition_levels": [{"charges": "+1/0", "above_valence_band_eV": 3.86, "below_conduction_band_eV": 0.56, "kind": "electron localised at the defect"}], "formation_energy_with_fermi_level_at_valence_band_top_eV": {"+1": -2.58, "0": 1.28, "-1": 6.41}, "formation_energy_with_fermi_level_in_mid_gap_eV": -0.37, "growth_for_these_energies": {"favours_the_defect": "most", "chemical_potentials_from_elements_at_0_K_eV": {"H": -0.71}, "in_equilibrium_with": ["H₂ gas at 1000 K and 1 bar"]}, "unpaired_electrons": {"+1": 0, "0": 1}, "capture_of_a_carrier": {"charge_before": 0, "captures": "hole", "zero_phonon_line_eV": 3.86, "relaxation_energy_eV": 0.77, "mean_phonon_energy_meV": 75, "huang_rhys_factor": 10.2, "classical_barrier_to_nonradiative_capture_eV": 3.11, "emission_peak_if_radiative_eV": 3.09, "emission_width_at_300_K_eV": 0.6}}, "ground_state": {"method": "r²SCAN", "program": "our DFT code", "energy_above_hull_meV_per_atom": 0, "magnetic_order": "none"}, "notes_on_the_results": {"notes": ["Aligned by the mean electrostatic potential, HSE06's valence-band top lies 0.75 eV below r²SCAN's, and its conduction-band bottom 0.56 eV above r²SCAN's, whose gap is 3.11 eV with the supercell's settings. Unless it is said below, a deep level stays put while those edges move, so its depth changes by that edge's shift.", "At the level (+1/0) the electron is localised on a single Ti (one with 6 O neighbours). Its energy is taken from the orbital that it fills, in the distorted cell with that orbital empty, since r²SCAN would spread it out, and moves with the conduction-band bottom from r²SCAN to HSE06. It isn't known whether the defect can turn negative, since no starting structure put a second electron into the first one's distortion.", "At a charge of +1, it has 1 O at 0.98 Å. At a charge of 0 the defect has the localised electron. 74% of its orbital is on one Ti, with 11% on another Ti nearby. The first Ti's 6 bonds to O, of 1.85 to 2.10 Å, lengthen by between 0.00 and 0.12 Å.", "At a charge of −1 it or the atoms near it can rearrange, but the best such structure that was found misses being stable by 0.72 eV where it comes nearest: it has 2 Zn at 1.68 Å.", "At a charge of 0 the defect can capture a hole from the valence-band top, which frees 3.86 eV. The atoms then move, by 1.4 amu^½ Å in mass-weighted distance, and give 0.77 eV to phonons, so the emission peaks at 3.09 eV. Of that relaxation, 0.28 eV is the correction for the cell's size, mostly for the ions' polarisation beyond it. The motion and its forces are only those within the cell. By the forces that set off that motion, the phonons' mean energy is 75 meV, and so the Huang–Rhys factor is 10. That makes the band 0.57 eV wide at half its height in the cold, and 0.60 eV at 300 K. The two states' parabolas cross 3.1 eV up, which is the classical barrier to capture without light. Any error in HSE06's gap passes into these energies. Stiff modes rule the phonons' mean energy, so the Huang–Rhys factor is a lower bound. The hole is taken from its band's edge, though by this method it first traps itself in this crystal, by 0.45 eV, which would lower the zero-phonon line by as much. In our tests in GaN, this method's emission peaks were 0.15 to 0.9 eV too low.", "H₂ is taken as no richer than at 1000 K and 1 bar, and all else is at 0 K. Steam and hydrogen's other gaseous compounds are counted only as solids at 0 K, so in a crystal that hydrogen reduces easily the true formation energy is higher. With the Fermi level less than 2.58 eV above the valence-band top its energy is below zero, so it would form until it had pushed the Fermi level back.", "The remaining notes are on the crystal's structure and ground state.", "Learned potentials relaxed some other structures of this formula and put them higher, and DFT didn't calculate them, so one may still be lower."]}, "run_times": {"this_property": ["Our DFT code, r²SCAN single point (52 atoms, 3×3×3 k-mesh): 46 s on 4 vCPUs (Intel Xeon Platinum 8259CL).", "Our DFT code, HSE06 single point with band energies (52 atoms, 3×3×3 k-mesh, bands at 1 k-point): 3.3 min on 32 vCPUs (AMD EPYC).", "Our DFT code, r²SCAN single point with band energies (52 atoms, 32 k-points, bands at 4 k-points): 13 s on 16 vCPUs (AMD EPYC).", "Our DFT code, r²SCAN DFPT Γ-point phonons, permittivity and Born charges with their ground state (52 atoms, 3×3×3 k-mesh, further k-points of its own for the field's response): 6.8 min on 4 vCPUs (AMD EPYC 9R45).", "pydefect, finite-size charge corrections, 20 runs: 2 to 3 s each on 4 vCPUs (AMD EPYC), summing to 50 s.", "Its runs, timed or not, include those on the perfect crystal, and any on an element, but not those behind its hull of competing phases."]}}